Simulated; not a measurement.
{"subject": "Diffusion of H along the Σ7 (321)[-111] symmetric tilt boundary of Cu (fcc)", "series": ["Solutes and the host's own atoms diffusing along the Σ7 (321)[-111] symmetric tilt boundary of Cu (fcc), in which the moving element changes", "Diffusion of H along grain boundaries of Cu (fcc), in which the boundary changes", "Diffusion of H along the Σ7 (321)[-111] symmetric tilt boundary of metals, in which the host changes"], "method": "Plane-wave PAW r²SCAN, at a cutoff of 510 eV, with no spin–orbit coupling, zero-point energy, tunnelling or entropy. The periodic cell has 200 sites and one defect, 9.1 Å from its images. Its size is fixed, as are the atoms at its second boundary, 12.2 Å away. The perfect crystal's cell has 108 sites, and meshes that are about as dense. A learned potential proposed the defect's forms and the hops between them, some of several atoms at once, within about 4.5 Å of the boundary. An optimiser of ours then relaxed on r²SCAN's forces the forms that might be lowest, and the forms and saddles of the lowest routes, aiming at 0.03 eV/Å, on 4 k-points and with a Gaussian smearing of 0.25 eV. Those runs had no spin. Hops in which atoms pass from site to site in a ring round the cell were left out. Each relaxed hop was traced from end to end, in steps that move no atom by more than about 0.7 Å, so a short one may have no points but its ends and its top. No frequencies were calculated. Each energy is a single point on 26 k-points, with a search for lower electronic states, extrapolated from a smearing of 0.15 eV. There the program solves a few k-points and interpolates to the rest, and the search's trials take a coarser mesh. The other methods are such single points on r²SCAN's deciding structures, on 26 k-points, scaled to their own volume of Cu: PBEsol (480 eV, lengths × 0.9964) and RPBE (480 eV, lengths × 1.0269). Lengths, charges and moments are r²SCAN's. A route is a chain of hops that carries H on without end, at least partly along the named direction, and its migration barrier is its highest point over that defect's lowest form. Each activation energy counts from the lowest state in its own cell, so where the boundary binds the mover it can have a higher one than the crystal and still carry more. An activation energy adds the cost of forming that defect from the lowest state of H in the same cell, with the host's atoms taken from or given to the perfect crystal. H was made to travel only as an interstitial.", "known_errors": "In random cases without a gap, a second search, twice as hard and on another potential, changed the easiest direction's value by 0.03 eV on average (2% of the mean value), and by over 0.1 eV in 4 of 32, and the other direction's by 0.02 eV on average (1% of the mean value), and by over 0.1 eV in 3 of 32. In tests, mostly of metals' grain boundaries, a new search in a cell of about twice the area changed the easiest direction's value by 0.15 eV on average (8% of the mean value), and by over 0.1 eV in 7 of 12, and the other direction's by 0.13 eV on average (6% of the mean value), and by over 0.1 eV in 3 of 11. One ordered boundary or interface at 0 K isn't a real one, which is more disordered and has many routes.", "lab_check": "This sort missed its lab check, of activation energies in metals. Differences between guests in one metal were off by 0.41 eV, or 148% of their measured size. Differences between metals' self-diffusion were off by 0.50 eV, or 54% of their measured size. Most guests' measurements are of the triple product, which includes segregation, and were compared with the route's top over the guest in the perfect crystal. The median of three of our higher-energy boundaries stood for a polycrystal. Each was taken in its easiest direction, though a real polycrystal needs the harder ones too.", "clean_boundary": {"method": "r²SCAN", "crystal": "fcc", "sigma": 7, "disorientation_deg": 38.21, "energy_J_m2": 0.951, "excess_volume_A": 0.25, "work_of_separation_J_m2": 2.79, "roomiest_hole_radius_A": 1.97, "roomiest_hole_radius_in_the_bulk_A": 1.79, "repeat_in_coincidence_cells": 1, "found_by": "A search of 1,609 trials on interatomic potentials, ranked by the learned PET-MAD, varied the grains' slide, the boundary's number of atoms and its repeat, at the crystal's composition. r²SCAN relaxed the lowest candidates, and this is the lowest of those that ended soundly, or the simplest that ties with it."}, "in_the_perfect_crystal": [{"defect": "H on a site", "searched": {"PET-MAD": {"starts": 5, "forms": 1}, "r²SCAN": {"forms": 1}}, "forms": [{"form": "A", "H": {"neighbours_A": {"Cu": [1.69, 1.69, 1.69]}, "next_atom_beyond_those_A": 2.79, "Voronoi_volume_A3": 10.0, "from_the_nearest_Cu_site_A": 1.2, "Bader_charge_e": -0.24}, "over_the_lowest_form_eV": {"r²SCAN": 0.0}}], "lowest_form_over_the_lowest_state_of_H_here_eV": {"r²SCAN": 0.96, "PBEsol": 1.08, "RPBE": 0.84}}, {"defect": "H as an interstitial", "searched": {"PET-MAD": {"starts": 23, "forms": 2, "paths": 8}, "r²SCAN": {"forms": 2, "paths": 1}}, "forms": [{"form": "A", "H": {"neighbours_A": {"Cu": [1.83, 1.83, 1.83, 1.83, 1.83, 1.83]}, "next_atom_beyond_those_A": 3.11, "Voronoi_volume_A3": 6.1, "Bader_charge_e": -0.28}, "over_the_lowest_form_eV": {"r²SCAN": 0.0}}, {"form": "B", "H": {"neighbours_A": {"Cu": [1.64, 1.64, 1.64, 1.64]}, "next_atom_beyond_those_A": 2.98, "Voronoi_volume_A3": 7.0, "Bader_charge_e": -0.3}, "over_the_lowest_form_eV": {"r²SCAN": 0.21}}], "lowest_form_over_the_lowest_state_of_H_here_eV": {"r²SCAN": 0.0, "PBEsol": 0.0, "RPBE": 0.0}, "main_hops": [{"hop": 1, "between_forms": ["A", "B"], "atoms_that_move_A": [["H", 1.54]], "H_at_the_top": {"neighbours_A": {"Cu": [1.59, 1.59, 1.59]}, "next_atom_beyond_those_A": 2.13, "Voronoi_volume_A3": 6.9, "Bader_charge_e": -0.27}, "top_over_its_two_ends_eV": {"r²SCAN": [0.36, 0.15]}, "top_over_the_lowest_form_eV": {"r²SCAN": 0.36}}], "lowest_route_in_any_direction": {"hops_in_a_repeat": 2, "repeat_A": 2.53, "highest_hop": 1, "migration_barrier_eV": {"r²SCAN": 0.36, "PBEsol": 0.4, "RPBE": 0.31}}}], "at_the_boundary": [{"defect": "H on a site", "searched": {"PET-MAD": {"starts": 35, "forms": 24}, "r²SCAN": {"forms": 2}}, "forms": [{"form": "A", "H": {"height_A": 0.52, "neighbours_A": {"Cu": [1.75, 1.77, 1.78, 1.87, 1.87]}, "next_atom_beyond_those_A": 2.95, "Voronoi_volume_A3": 7.8, "from_the_nearest_Cu_site_A": 1.71, "Bader_charge_e": -0.3}, "over_the_lowest_form_eV": {"r²SCAN": 0.0}}], "lowest_form_over_the_lowest_state_of_H_here_eV": {"r²SCAN": 0.17, "PBEsol": 0.22, "RPBE": 0.13}}, {"defect": "H as an interstitial", "searched": {"PET-MAD": {"starts": 131, "forms": 63, "paths": 737}, "r²SCAN": {"forms": 16, "paths": 5, "further_tops_looked_at": 16}}, "forms": [{"form": "A", "H": {"height_A": 0.48, "neighbours_A": {"Cu": [1.69, 1.79, 1.83, 1.88, 2.01]}, "next_atom_beyond_those_A": 2.74, "Voronoi_volume_A3": 7.5, "Bader_charge_e": -0.28}, "over_the_lowest_form_eV": {"r²SCAN": 0.0}}, {"form": "B", "H": {"height_A": 0.34, "neighbours_A": {"Cu": [1.72, 1.73, 1.75, 1.77]}, "next_atom_beyond_those_A": 2.37, "Voronoi_volume_A3": 7.7, "Bader_charge_e": -0.28}, "over_the_lowest_form_eV": {"r²SCAN": 0.03}}, {"form": "C", "H": {"height_A": 0.76, "neighbours_A": {"Cu": [1.7, 1.73, 1.81, 1.81]}, "next_atom_beyond_those_A": 2.63, "Voronoi_volume_A3": 8.0, "Bader_charge_e": -0.27}, "over_the_lowest_form_eV": {"r²SCAN": 0.06}}, {"form": "D", "H": {"height_A": 0.19, "neighbours_A": {"Cu": [1.71, 1.78, 1.79, 1.85, 2.07]}, "next_atom_beyond_those_A": 2.64, "Voronoi_volume_A3": 7.4, "Bader_charge_e": -0.25}, "over_the_lowest_form_eV": {"r²SCAN": 0.1}}, {"form": "E", "H": {"height_A": 0.7, "neighbours_A": {"Cu": [1.7, 1.72, 1.73, 1.75, 2.17]}, "next_atom_beyond_those_A": 2.72, "Voronoi_volume_A3": 7.4, "Bader_charge_e": -0.29}, "over_the_lowest_form_eV": {"r²SCAN": 0.11}}, {"form": "F", "H": {"height_A": 0.35, "neighbours_A": {"Cu": [1.73, 1.79, 1.79]}, "next_atom_beyond_those_A": 2.12, "Voronoi_volume_A3": 7.4, "Bader_charge_e": -0.22}, "over_the_lowest_form_eV": {"r²SCAN": 0.2}}], "lowest_form_over_the_lowest_state_of_H_here_eV": {"r²SCAN": 0.0, "PBEsol": 0.0, "RPBE": 0.0}, "main_hops": [{"hop": 1, "between_forms": ["E", "D"], "atoms_that_move_A": [["H", 1.17]], "H_at_the_top": {"height_A": 0.47, "neighbours_A": {"Cu": [1.66, 1.67, 1.73]}, "next_atom_beyond_those_A": 2.17, "Voronoi_volume_A3": 7.7, "Bader_charge_e": -0.26}, "top_over_its_two_ends_eV": {"r²SCAN": [0.07, 0.07]}, "top_over_the_lowest_form_eV": {"r²SCAN": 0.17}}, {"hop": 2, "between_forms": ["E", "B"], "atoms_that_move_A": [["H", 1.98]], "H_at_the_top": {"height_A": 0.53, "neighbours_A": {"Cu": [1.65, 1.68, 1.73]}, "next_atom_beyond_those_A": 2.02, "Voronoi_volume_A3": 7.4, "Bader_charge_e": -0.26}, "top_over_its_two_ends_eV": {"r²SCAN": [0.08, 0.15]}, "top_over_the_lowest_form_eV": {"r²SCAN": 0.18}}, {"hop": 3, "between_forms": ["F", "D"], "atoms_that_move_A": [["H", 0.84]], "H_at_the_top": {"height_A": 0.35, "neighbours_A": {"Cu": [1.73, 1.79, 1.79]}, "next_atom_beyond_those_A": 2.12, "Voronoi_volume_A3": 7.4, "Bader_charge_e": -0.22}, "top": "Its higher end, as no barrier was found between the two.", "top_over_its_two_ends_eV": {"r²SCAN": [0.0, 0.1]}, "top_over_the_lowest_form_eV": {"r²SCAN": 0.2}}, {"hop": 4, "between_forms": ["F", "A"], "atoms_that_move_A": [["H", 0.93]], "H_at_the_top": {"height_A": 0.35, "neighbours_A": {"Cu": [1.73, 1.79, 1.79]}, "next_atom_beyond_those_A": 2.12, "Voronoi_volume_A3": 7.4, "Bader_charge_e": -0.22}, "top": "Its higher end, as no barrier was found between the two.", "top_over_its_two_ends_eV": {"r²SCAN": [0.0, 0.2]}, "top_over_the_lowest_form_eV": {"r²SCAN": 0.2}}], "lowest_route_along_[-111]": {"hops_in_a_repeat": 5, "repeat_A": {"[-111]": 4.13, "[1-45]": 3.86}, "highest_hop": 4, "migration_barrier_eV": {"r²SCAN": 0.2, "PBEsol": 0.15, "RPBE": 0.17}}, "lowest_route_along_[1-45]": {"hops_in_a_repeat": 5, "repeat_A": {"[-111]": 4.13, "[1-45]": 3.86}, "highest_hop": 4, "migration_barrier_eV": {"r²SCAN": 0.2, "PBEsol": 0.15, "RPBE": 0.17}}}], "result": {"in the perfect crystal": {"carried_in_r²SCAN_by": "H as an interstitial", "activation_energy_eV": {"r²SCAN": 0.36, "PBEsol": 0.4, "RPBE": 0.31}}, "along [-111]": {"carried_in_r²SCAN_by": "H as an interstitial", "activation_energy_eV": {"r²SCAN": 0.2, "PBEsol": 0.15, "RPBE": 0.17}}, "along [1-45]": {"carried_in_r²SCAN_by": "H as an interstitial", "activation_energy_eV": {"r²SCAN": 0.2, "PBEsol": 0.15, "RPBE": 0.17}}, "segregation_energy_eV_negative_if_bound": {"r²SCAN": -0.16, "PBEsol": -0.15, "RPBE": -0.12}, "easiest_top_over_the_lowest_state_in_the_perfect_crystal_eV": {"r²SCAN": 0.04, "PBEsol": 0.0, "RPBE": 0.05}, "easiest_direction_less_the_perfect_crystal_eV": {"r²SCAN": -0.16, "PBEsol": -0.25, "RPBE": -0.14}, "agreement": "The methods agree on the sign. In r²SCAN, PBEsol and RPBE the activation energy is lower along the boundary. They span 0.11 eV, or 44% of the largest.", "with_the_segregation_energy_counted": {"about": "That difference plus the segregation energy is the change in the activation energy of the flux of H, while it's dilute and in equilibrium with the perfect crystal. A strongly bound one soon fills its sites, and then gains less.", "easiest_direction_less_the_perfect_crystal_eV": {"r²SCAN": -0.32, "PBEsol": -0.4, "RPBE": -0.26}, "agreement": "The methods agree on the sign. In r²SCAN, PBEsol and RPBE that flux has a lower activation energy along the boundary. They span 0.14 eV, or 35% of the largest."}, "log10_rates": {"about": "The common logarithm of (kT/h) exp(−E/kT), per second, with that activation energy as E. The prefactor is assumed, and entropies and correlation are left out, so it may be off by a few powers of ten.", "at_100_C": {"easiest direction": {"r²SCAN": 10.2, "PBEsol": 10.9, "RPBE": 10.6, "spread": 0.7}, "perfect crystal": {"r²SCAN": 8.0, "PBEsol": 7.5, "RPBE": 8.7, "spread": 1.2}}, "at_400_C": {"easiest direction": {"r²SCAN": 11.6, "PBEsol": 12.0, "RPBE": 11.9, "spread": 0.4}, "perfect crystal": {"r²SCAN": 10.5, "PBEsol": 10.2, "RPBE": 10.8, "spread": 0.6}}}}, "structures": {"of": "H as an interstitial, at the boundary, relaxed in r²SCAN", "cell_A": [[8.2576, -3.8621, 0.0], [8.2576, 7.7243, 0.0], [0.0, 0.0, 24.3917]], "boundary_at_z_A": 12.2, "symbols": "Cu Cu Cu Cu Cu Cu Cu Cu Cu Cu Cu Cu Cu Cu Cu Cu Cu Cu Cu Cu Cu Cu Cu Cu Cu Cu Cu Cu Cu Cu Cu Cu Cu Cu Cu Cu Cu Cu Cu Cu Cu Cu Cu Cu Cu Cu Cu Cu Cu Cu Cu Cu Cu Cu Cu Cu Cu Cu Cu Cu Cu Cu Cu Cu Cu Cu Cu Cu Cu Cu Cu Cu Cu Cu Cu Cu Cu Cu Cu Cu Cu Cu Cu Cu Cu Cu Cu Cu Cu Cu Cu Cu Cu Cu Cu Cu Cu Cu Cu Cu Cu Cu Cu Cu Cu Cu Cu Cu Cu Cu Cu Cu Cu Cu Cu Cu Cu Cu Cu Cu Cu Cu Cu Cu Cu Cu Cu Cu Cu Cu Cu Cu Cu Cu Cu Cu Cu Cu Cu Cu Cu Cu Cu Cu Cu Cu Cu Cu Cu Cu Cu Cu Cu Cu Cu Cu Cu Cu Cu Cu Cu Cu Cu Cu Cu Cu Cu Cu Cu Cu Cu Cu Cu Cu Cu Cu Cu Cu Cu Cu Cu Cu Cu Cu Cu Cu Cu Cu Cu Cu Cu Cu Cu Cu Cu Cu Cu Cu Cu Cu H", "lowest_form_A": [[3.16, 2.96, 0.66], [1.23, 4.42, 1.05], [1.23, 1.7, 1.67], [-0.83, 3.09, 1.84], [2.9, 2.94, 22.71], [2.79, 5.34, 23.58], [-1.18, 4.05, 23.87], [0.8, 2.63, 23.99], [9.36, 2.96, 0.66], [7.43, 4.42, 1.05], [7.43, 1.7, 1.67], [5.36, 3.09, 1.84], [9.1, 2.94, 22.71], [8.98, 5.34, 23.58], [5.01, 4.05, 23.87], [6.99, 2.63, 23.99], [7.29, 6.82, 0.66], [5.36, 8.28, 1.05], [5.36, 5.57, 1.67], [3.3, 6.95, 1.84], [7.03, 6.8, 22.71], [6.92, 9.2, 23.58], [2.94, 7.92, 23.87], [4.93, 6.49, 23.99], [13.49, 6.82, 0.66], [11.56, 8.28, 1.05], [11.56, 5.57, 1.67], [9.49, 6.95, 1.84], [13.23, 6.8, 22.71], [13.11, 9.2, 23.58], [9.14, 7.92, 23.87], [11.12, 6.49, 23.99], [3.3, 4.54, 2.5], [1.26, 5.94, 3.0], [1.22, 3.45, 3.41], [-0.83, 4.78, 3.95], [-0.82, 2.33, 4.38], [3.29, 3.72, 4.89], [1.24, 5.09, 5.36], [1.23, 2.61, 5.81], [-0.83, 3.97, 6.31], [3.3, 5.37, 6.8], [1.23, 6.76, 7.26], [1.24, 4.26, 7.74], [1.23, 1.77, 8.18], [-0.82, 3.14, 8.71], [3.27, 4.57, 9.24], [1.25, 5.96, 9.6], [1.23, 3.38, 10.12], [-0.83, 4.8, 10.51], [-0.7, 2.4, 11.39], [3.25, 3.68, 11.67], [1.26, 5.08, 11.79], [-1.08, 4.77, 12.86], [0.84, 3.31, 13.26], [0.84, 6.02, 13.87], [2.9, 4.62, 14.04], [-1.23, 3.18, 14.7], [0.81, 1.78, 15.21], [0.85, 4.28, 15.62], [2.9, 2.94, 16.15], [2.89, 5.39, 16.58], [-1.23, 4.0, 17.09], [0.83, 2.63, 17.57], [0.84, 5.12, 18.02], [2.89, 3.75, 18.52], [-1.23, 2.36, 19.0], [0.83, 0.96, 19.46], [0.83, 3.47, 19.95], [0.84, 5.96, 20.39], [2.89, 4.59, 20.91], [-1.21, 3.16, 21.45], [0.82, 1.77, 21.8], [0.84, 4.36, 22.33], [9.5, 4.54, 2.5], [7.45, 5.94, 3.0], [7.42, 3.45, 3.41], [5.36, 4.78, 3.95], [5.38, 2.33, 4.38], [9.49, 3.72, 4.89], [7.43, 5.09, 5.36], [7.43, 2.61, 5.81], [5.36, 3.97, 6.31], [9.49, 5.37, 6.8], [7.43, 6.76, 7.26], [7.43, 4.26, 7.74], [7.42, 1.77, 8.18], [5.36, 3.14, 8.71], [9.46, 4.56, 9.23], [7.44, 5.96, 9.6], [7.42, 3.38, 10.11], [5.33, 4.78, 10.51], [5.48, 2.4, 11.39], [9.39, 3.65, 11.69], [7.41, 5.09, 11.79], [5.09, 4.76, 12.86], [7.03, 3.3, 13.26], [7.03, 6.02, 13.87], [9.08, 4.62, 14.06], [4.96, 3.17, 14.7], [7.01, 1.78, 15.21], [7.04, 4.27, 15.63], [9.09, 2.94, 16.15], [9.08, 5.39, 16.58], [4.97, 4.0, 17.09], [7.02, 2.63, 17.57], [7.03, 5.12, 18.02], [9.09, 3.75, 18.52], [4.97, 2.36, 19.0], [7.03, 0.96, 19.46], [7.02, 3.47, 19.95], [7.03, 5.96, 20.39], [9.09, 4.59, 20.91], [4.98, 3.16, 21.45], [7.01, 1.77, 21.8], [7.03, 4.36, 22.33], [7.43, 8.41, 2.5], [5.39, 9.81, 3.01], [5.35, 7.31, 3.42], [3.3, 8.64, 3.95], [3.31, 6.19, 4.38], [7.42, 7.58, 4.89], [5.37, 8.95, 5.37], [5.36, 6.47, 5.81], [3.3, 7.84, 6.31], [7.42, 9.23, 6.8], [5.36, 10.62, 7.26], [5.37, 8.12, 7.76], [5.36, 5.63, 8.19], [3.3, 7.0, 8.71], [7.41, 8.43, 9.25], [5.38, 9.82, 9.6], [5.35, 7.23, 10.14], [3.29, 8.64, 10.52], [3.39, 6.25, 11.4], [7.39, 7.53, 11.68], [5.44, 8.96, 11.8], [3.02, 8.6, 12.87], [4.97, 7.16, 13.24], [4.97, 9.88, 13.87], [7.03, 8.49, 14.04], [2.9, 7.04, 14.7], [4.94, 5.64, 15.21], [4.97, 8.13, 15.62], [7.03, 6.8, 16.15], [7.02, 9.26, 16.58], [2.9, 7.86, 17.09], [4.96, 6.49, 17.57], [4.96, 8.98, 18.01], [7.02, 7.62, 18.52], [2.9, 6.22, 19.0], [4.96, 4.82, 19.46], [4.96, 7.33, 19.95], [4.97, 9.82, 20.38], [7.02, 8.45, 20.91], [2.92, 7.02, 21.45], [4.95, 5.63, 21.8], [4.96, 8.22, 22.33], [13.62, 8.41, 2.5], [11.58, 9.81, 3.01], [11.54, 7.31, 3.41], [9.49, 8.64, 3.95], [9.5, 6.19, 4.38], [13.62, 7.58, 4.89], [11.56, 8.95, 5.37], [11.56, 6.47, 5.81], [9.49, 7.84, 6.31], [13.62, 9.23, 6.8], [11.56, 10.63, 7.26], [11.56, 8.12, 7.75], [11.55, 5.63, 8.18], [9.49, 7.01, 8.71], [13.6, 8.43, 9.25], [11.57, 9.82, 9.6], [11.55, 7.24, 10.12], [9.48, 8.67, 10.52], [9.52, 6.24, 11.32], [13.61, 7.55, 11.66], [11.61, 8.98, 11.79], [9.22, 8.64, 12.86], [11.15, 7.18, 13.25], [11.16, 9.87, 13.87], [13.22, 8.49, 14.03], [9.09, 7.04, 14.7], [11.13, 5.64, 15.21], [11.17, 8.13, 15.61], [13.22, 6.8, 16.15], [13.21, 9.25, 16.58], [9.1, 7.87, 17.09], [11.15, 6.5, 17.57], [11.16, 8.98, 18.01], [13.22, 7.62, 18.52], [9.1, 6.22, 19.0], [11.16, 4.82, 19.46], [11.15, 7.33, 19.95], [11.16, 9.82, 20.38], [13.21, 8.45, 20.91], [9.11, 7.02, 21.45], [11.14, 5.63, 21.8], [11.16, 8.22, 22.33], [11.15, 6.09, 11.72]], "top_of_the_easiest_route_A": [[3.16, 2.96, 0.66], [1.23, 4.42, 1.05], [1.23, 1.7, 1.67], [-0.83, 3.09, 1.84], [2.9, 2.94, 22.71], [2.79, 5.34, 23.58], [-1.18, 4.05, 23.87], [0.8, 2.63, 23.99], [9.36, 2.96, 0.66], [7.43, 4.42, 1.05], [7.43, 1.7, 1.67], [5.36, 3.09, 1.84], [9.1, 2.94, 22.71], [8.98, 5.34, 23.58], [5.01, 4.05, 23.87], [6.99, 2.63, 23.99], [7.29, 6.82, 0.66], [5.36, 8.28, 1.05], [5.36, 5.57, 1.67], [3.3, 6.95, 1.84], [7.03, 6.8, 22.71], [6.92, 9.2, 23.58], [2.94, 7.92, 23.87], [4.93, 6.49, 23.99], [13.49, 6.82, 0.66], [11.56, 8.28, 1.05], [11.56, 5.57, 1.67], [9.49, 6.95, 1.84], [13.23, 6.8, 22.71], [13.11, 9.2, 23.58], [9.14, 7.92, 23.87], [11.12, 6.49, 23.99], [3.3, 4.54, 2.5], [1.26, 5.94, 3.0], [1.22, 3.45, 3.41], [-0.83, 4.78, 3.95], [-0.82, 2.33, 4.38], [3.3, 3.72, 4.88], [1.24, 5.09, 5.36], [1.24, 2.6, 5.81], [-0.83, 3.97, 6.31], [3.3, 5.37, 6.79], [1.24, 6.76, 7.26], [1.24, 4.26, 7.74], [1.23, 1.77, 8.18], [-0.83, 3.14, 8.71], [3.29, 4.57, 9.23], [1.25, 5.96, 9.6], [1.23, 3.39, 10.1], [-0.84, 4.79, 10.52], [-0.77, 2.4, 11.36], [3.28, 3.7, 11.65], [1.26, 5.1, 11.79], [-1.1, 4.76, 12.86], [0.82, 3.31, 13.26], [0.83, 6.01, 13.87], [2.9, 4.64, 14.03], [-1.24, 3.18, 14.7], [0.8, 1.78, 15.22], [0.84, 4.27, 15.62], [2.89, 2.95, 16.15], [2.88, 5.4, 16.58], [-1.23, 4.0, 17.09], [0.83, 2.63, 17.58], [0.83, 5.12, 18.01], [2.89, 3.75, 18.52], [-1.23, 2.36, 19.0], [0.83, 0.96, 19.47], [0.83, 3.47, 19.96], [0.84, 5.96, 20.38], [2.89, 4.59, 20.91], [-1.21, 3.16, 21.45], [0.82, 1.77, 21.8], [0.84, 4.36, 22.33], [9.5, 4.54, 2.5], [7.45, 5.94, 3.01], [7.42, 3.45, 3.42], [5.37, 4.78, 3.95], [5.38, 2.33, 4.38], [9.49, 3.72, 4.89], [7.43, 5.09, 5.37], [7.43, 2.6, 5.81], [5.37, 3.97, 6.31], [9.49, 5.37, 6.8], [7.43, 6.76, 7.26], [7.43, 4.26, 7.75], [7.42, 1.77, 8.18], [5.38, 3.14, 8.71], [9.47, 4.56, 9.24], [7.44, 5.96, 9.6], [7.43, 3.37, 10.12], [5.36, 4.79, 10.51], [5.48, 2.39, 11.38], [9.44, 3.67, 11.67], [7.46, 5.09, 11.79], [5.1, 4.77, 12.86], [7.03, 3.3, 13.25], [7.03, 6.02, 13.87], [9.09, 4.63, 14.03], [4.96, 3.18, 14.7], [7.0, 1.78, 15.21], [7.04, 4.28, 15.61], [9.09, 2.94, 16.15], [9.08, 5.39, 16.58], [4.96, 4.0, 17.09], [7.02, 2.63, 17.57], [7.02, 5.12, 18.01], [9.09, 3.75, 18.51], [4.96, 2.36, 19.0], [7.02, 0.96, 19.46], [7.02, 3.47, 19.95], [7.03, 5.96, 20.39], [9.08, 4.59, 20.91], [4.98, 3.16, 21.45], [7.01, 1.77, 21.8], [7.03, 4.36, 22.33], [7.43, 8.41, 2.5], [5.39, 9.81, 3.0], [5.35, 7.31, 3.41], [3.3, 8.64, 3.95], [3.31, 6.19, 4.38], [7.43, 7.58, 4.89], [5.37, 8.96, 5.37], [5.37, 6.47, 5.81], [3.3, 7.84, 6.31], [7.42, 9.23, 6.8], [5.36, 10.62, 7.26], [5.37, 8.12, 7.75], [5.36, 5.63, 8.18], [3.3, 7.0, 8.7], [7.4, 8.43, 9.25], [5.37, 9.82, 9.6], [5.35, 7.23, 10.12], [3.28, 8.64, 10.51], [3.4, 6.25, 11.38], [7.35, 7.53, 11.68], [5.37, 8.96, 11.79], [3.03, 8.61, 12.86], [4.96, 7.16, 13.25], [4.96, 9.88, 13.87], [7.02, 8.49, 14.05], [2.89, 7.04, 14.7], [4.94, 5.64, 15.21], [4.97, 8.14, 15.62], [7.02, 6.8, 16.15], [7.01, 9.26, 16.59], [2.9, 7.87, 17.09], [4.96, 6.5, 17.57], [4.96, 8.98, 18.02], [7.02, 7.62, 18.52], [2.9, 6.22, 19.0], [4.96, 4.82, 19.46], [4.96, 7.33, 19.95], [4.96, 9.82, 20.39], [7.02, 8.45, 20.91], [2.92, 7.02, 21.45], [4.95, 5.63, 21.8], [4.96, 8.22, 22.33], [13.62, 8.41, 2.5], [11.58, 9.8, 3.01], [11.55, 7.31, 3.42], [9.5, 8.64, 3.95], [9.51, 6.19, 4.38], [13.62, 7.58, 4.89], [11.56, 8.95, 5.37], [11.56, 6.47, 5.81], [9.5, 7.83, 6.31], [13.62, 9.23, 6.8], [11.56, 10.62, 7.25], [11.56, 8.11, 7.75], [11.55, 5.63, 8.18], [9.5, 7.0, 8.72], [13.6, 8.43, 9.25], [11.58, 9.82, 9.58], [11.55, 7.22, 10.13], [9.47, 8.66, 10.52], [9.59, 6.24, 11.38], [13.56, 7.54, 11.68], [11.6, 8.97, 11.79], [9.2, 8.6, 12.88], [11.16, 7.15, 13.24], [11.16, 9.88, 13.89], [13.21, 8.49, 14.03], [9.09, 7.03, 14.7], [11.13, 5.64, 15.21], [11.16, 8.13, 15.61], [13.21, 6.81, 16.15], [13.2, 9.26, 16.58], [9.09, 7.86, 17.1], [11.15, 6.5, 17.57], [11.15, 8.98, 18.01], [13.21, 7.62, 18.51], [9.09, 6.22, 19.0], [11.15, 4.83, 19.46], [11.15, 7.33, 19.95], [11.16, 9.82, 20.38], [13.21, 8.45, 20.91], [9.11, 7.02, 21.45], [11.14, 5.63, 21.8], [11.16, 8.22, 22.33], [1.73, 2.03, 11.84]]}, "run_times": ["search for forms and paths on the learned potential PET-MAD, 14 runs (108 to 201 atoms): 1 to 515 s each on 8 vCPUs (AMD EPYC, AMD EPYC 9755, Intel Xeon).", "search for forms and paths on the learned potential PET-MAD (201 atoms): 10,442 s on 16 vCPUs (AMD EPYC 9755).", "force constants on the learned potential PET-MAD, from which DFT's optimiser starts, 10 runs (200 to 201 atoms): 129 to 376 s each on 8 vCPUs (AMD EPYC 9755).", "r²SCAN relaxations of forms, paths and saddles in the DFT code, 12 runs (200 to 201 atoms): 22 to 108 s each on one H100.", "r²SCAN single point, with a search for lower electronic states, in the DFT code, 10 runs (108 to 201 atoms): 42 to 102 s each on one H100.", "PBEsol stresses of the perfect crystal, for its lattice, in the DFT code (1 atoms): 4 s on 16 vCPUs (AMD EPYC).", "PBEsol single point, with a search for lower electronic states, in the DFT code, 7 runs (108 to 201 atoms): 22 to 43 s each on one H100.", "RPBE stresses of the perfect crystal, for its lattice, in the DFT code (1 atoms): 5 s on 16 vCPUs (AMD EPYC).", "RPBE single point, with a search for lower electronic states, in the DFT code, 7 runs (108 to 201 atoms): 26 to 48 s each on one H100.", "r²SCAN single point, with a search for lower electronic states, in the DFT code (200 atoms): 718 s on 32 vCPUs (AMD EPYC).", "r²SCAN relaxations of forms, paths and saddles in the DFT code, 4 runs (108 to 109 atoms): 180 to 434 s each on 8 vCPUs (AMD EPYC, AMD EPYC 9755).", "r²SCAN single point, with a search for lower electronic states, in the DFT code, 4 runs (108 to 109 atoms): 494 to 592 s each on 16 vCPUs (AMD EPYC).", "PBEsol single point, with a search for lower electronic states, in the DFT code, 2 runs (109 atoms): 425 to 431 s each on 16 vCPUs (AMD EPYC 9755).", "RPBE single point, with a search for lower electronic states, in the DFT code, 2 runs (109 atoms): 459 to 917 s each on 16 vCPUs (Intel Xeon 6975P-C, Intel Xeon Platinum 8375C)."]}